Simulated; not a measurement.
{"reaction": "[BeEt2]2 → 2 BeEt2", "what": "Splitting the dimer of diethylberyllium, in the gas", "ligands": {"Et": "ethyl"}, "about": "Each species is calculated as one uncharged molecule in vacuum, in its lowest form found, whatever its form in a real solid, liquid or vapour. Molecules are chosen to fill series, and some have never been made.", "series": ["Splitting the dimer of MEt2, in the gas", "Splitting the dimer of BeZ2, in the gas"], "method": {"program": "Our DFT code, in Gaussian basis sets, with all electrons and scalar relativity (X2C).", "structures": "Shapes, conformers and spins were searched with the learned potential OrbMol-v2. The lowest few of each spin were then relaxed in PBE0-D3(BJ), which also gave the harmonic vibrations. That used x2c-TZVPPall on C and H, and the energies' basis on other atoms.", "energies": "Single points on those structures, each with a search for lower electronic states, in x2c-TZVPPall (quadruple zeta from K on) with added diffuse functions, and with no counterpoise correction. Open shells are unrestricted, and so is a singlet where that lowers it. Each species has the spin that is lowest in ωB97M-V, which is the main method. ωB97M(2) is a double hybrid.", "CCSD(T)": "On restricted Hartree–Fock orbitals, in x2c-TZVPPall, plus MP2's change on going to x2c-QZVPPall with added diffuse functions. Hf to Hg instead have cc-pwCVTZ-PP and cc-pwCVQZ-PP, with core potentials. The valence is correlated, with any shells just under it, and the rest is frozen. It isn't extrapolated to a complete basis.", "ωB97M-V in PySCF": "A repeat in a second code, PySCF, on the same structures, in def2-TZVPPD, which has core potentials beyond Kr and otherwise no relativity.", "thermal_terms": "An ideal gas at 1 bar, of rigid rotors with PBE0-D3(BJ)'s unscaled harmonic vibrations. The entropy of modes under about 100 cm⁻¹ is damped by Grimme's formula. Only one conformer counts, so entropies and free energies of floppy molecules are rough. All the methods share these terms, and the spin–orbit shift.", "charges_and_bond_orders": "Intrinsic charges and spin populations come from our DFT code's own form of intrinsic atomic orbitals, and bond orders are Wiberg–Mayer indices in similar orbitals.", "spin_orbit_coupling": "Only degenerate radicals' first-order lowering is counted, from their PBE0 orbitals, or for a free atom from our DFT code's built-in PBE atom."}, "check_against_measurements": "This reaction counts as unchecked, as the check had too few cases like it. On 20 measured enthalpies of splitting dimers (halides of Li, Na, K, Al, Ga, In, Sn and Fe, and Al2Me6), ωB97M-V is off by a mean of 5 kJ/mol (3.1%), and passes the marks that were set beforehand.", "check_of_the_search": "Of 139 random reactions that were searched again, with 2.5 times the effort and other random starts, 0 of 263 species and 2 of 32 saddles came out over 4 kJ/mol lower. The largest fall in a barrier was 41 kJ/mol (13%). The reaction enthalpies moved by a mean of 0.1 kJ/mol (0.04%). That leaves out 1 whose repeat hadn't ended.", "products_less_reactants": {"enthalpy_at_298_K_kJ_per_mol": {"ωB97M-V": 95.1, "PBE0-D3(BJ)": 113.1, "r²SCAN-D4": 110.0, "ωB97M(2)": 93.4, "CCSD(T)": 100.7, "ωB97M-V in PySCF": 94.8}, "agreement": "The 6 values agree on its sign. They span 20 kJ/mol, or 21% of ωB97M-V's.", "its_parts_kJ_per_mol": {"ωB97M-V electronic energy": 101.4, "spin–orbit shift": 0.0, "PBE0-D3(BJ) zero-point energy": -8.9, "heating to 298 K": 2.7}, "PBE0-D3(BJ)_entropy_at_298_K_J_per_mol_K": 203, "ωB97M-V_Gibbs_energy_at_1_bar_kJ_per_mol": {"298 K": 35, "500 K": -7, "700 K": -47}, "D3(BJ)_dispersion's_part_of_PBE0's_value_kJ_per_mol": 26.4}, "ceilings_on_the_rate": {"method": "A rough ceiling, as no path was searched: the equilibrium constant, times the rate at which the two products would rejoin if every collision of hard spheres 5 Å across did so, and at most kT/h. A barrier to rejoining, a change of spin or the need to line up makes the real rate lower, perhaps by powers of ten. It's the forward rate alone, in the high-pressure limit, so a small molecule at a reactor's pressure can be far slower, and a surface far faster. The rates aren't checked against measurements, and an error of 10 kJ/mol changes one 8-fold at 300 °C. The methods share their entropies, whose error can be tenfold too, and isn't in the spread.", "200 °C": {"log10_of_the_rate_per_s": {"ωB97M-V": 9.7, "PBE0-D3(BJ)": 7.7, "r²SCAN-D4": 8.0, "ωB97M(2)": 9.8, "CCSD(T)": 9.0}, "spread_across_methods_in_powers_of_ten": 2.2, "in_ωB97M-V": {"set_by": "the products' parting", "ΔH_kJ_per_mol": 93, "log10_of_the_prefactor_of_exp(−ΔH/RT)_per_s": 19.9}}, "300 °C": {"log10_of_the_rate_per_s": {"ωB97M-V": 11.4, "PBE0-D3(BJ)": 9.8, "r²SCAN-D4": 10.1, "ωB97M(2)": 11.6, "CCSD(T)": 10.9}, "spread_across_methods_in_powers_of_ten": 1.8, "in_ωB97M-V": {"set_by": "the products' parting", "ΔH_kJ_per_mol": 92, "log10_of_the_prefactor_of_exp(−ΔH/RT)_per_s": 19.8}}, "400 °C": {"log10_of_the_rate_per_s": {"ωB97M-V": 12.7, "PBE0-D3(BJ)": 11.3, "r²SCAN-D4": 11.5, "ωB97M(2)": 12.8, "CCSD(T)": 12.2}, "spread_across_methods_in_powers_of_ten": 1.5, "in_ωB97M-V": {"set_by": "the products' parting", "ΔH_kJ_per_mol": 90, "log10_of_the_prefactor_of_exp(−ΔH/RT)_per_s": 19.7}}}, "species": [{"species": "[BeEt2]2", "name": "diethylberyllium dimer", "formula": "C8H20Be2", "spin": "singlet", "starts_relaxed": {"by the learned potential": 76, "by DFT, until clearly higher": 3}, "in_PBE0-D3(BJ)": {"bonds_to_the_centre": [{"ligand": "Et", "count": 2, "distances_Å": {"Be–C": 1.71}, "bond_order": 0.49, "relaxed_force_constant_N_per_m": 240, "ligand's_intrinsic_charge_e": -0.72}, {"ligand": "Et", "count": 2, "binds": "bridging", "distances_Å": {"Be–C": [1.827, 1.832]}, "sum_of_those_bonds'_orders": 0.49, "ligand's_intrinsic_charge_e": -0.75}], "angles_degrees": {"C–Be–C": [108, 125, 127]}, "distance_between_the_centres_Å": 1.965, "bond_order_between_the_centres": 0.04, "centre's_charge_e": {"intrinsic": 1.47, "Bader": 1.67}, "dipole_moment_D": 1.69, "highest_filled_level_eV": -7.0, "orbital_gap_eV": 6.49, "zero_point_energy_kJ_per_mol": 692.1, "entropy_at_298_K_J_per_mol_K": 507, "strongest_harmonic_infrared_bands_[cm⁻¹,km/mol]": [[730, 179], [864, 162], [3020, 106], [3077, 93], [3086, 106]], "atoms_Å": "Be 0.000 0.000 0.000; C 2.179 1.503 -0.731; C 1.543 0.110 -0.729; H 3.143 1.533 -1.248; H 1.536 2.242 -1.219; H 2.356 1.867 0.286; H 1.445 -0.236 -1.769; H 2.239 -0.605 -0.272; C -1.597 1.942 -1.466; C -1.329 1.254 -0.131; H -1.823 3.004 -1.356; H -0.732 1.851 -2.125; H -2.439 1.472 -1.976; H -2.197 1.399 0.539; H -0.535 1.802 0.411; Be -1.908 -0.465 0.086; C -4.067 -2.122 0.451; C -3.374 -1.131 -0.488; H -4.977 -2.554 0.023; H -3.413 -2.959 0.712; H -4.358 -1.648 1.394; H -3.163 -1.636 -1.442; H -4.079 -0.333 -0.756; C -0.260 -2.794 0.639; C -0.628 -1.369 1.036; H -0.093 -3.443 1.501; H -1.050 -3.241 0.034; H 0.649 -2.800 0.035; H 0.162 -0.951 1.689; H -1.496 -1.391 1.722"}}, {"species": "BeEt2", "name": "diethylberyllium", "formula": "C4H10Be", "spin": "singlet", "starts_relaxed": {"by the learned potential": 32, "by DFT, until clearly higher": 2}, "in_PBE0-D3(BJ)": {"bonds_to_the_centre": [{"ligand": "Et", "count": 2, "distances_Å": {"Be–C": 1.688}, "bond_order": 0.51, "relaxed_force_constant_N_per_m": 256, "ligand's_intrinsic_charge_e": -0.69}], "angles_degrees": {"C–Be–C": [179]}, "centre's_charge_e": {"intrinsic": 1.39, "Bader": 1.69}, "dipole_moment_D": 0.23, "highest_filled_level_eV": -7.34, "orbital_gap_eV": 7.0, "zero_point_energy_kJ_per_mol": 341.6, "entropy_at_298_K_J_per_mol_K": 355, "strongest_harmonic_infrared_bands_[cm⁻¹,km/mol]": [[674, 73], [1086, 81], [1272, 74], [3031, 88], [3101, 77]], "atoms_Å": "Be 0.000 0.000 0.000; C -1.496 -1.827 1.352; C -1.137 -0.343 1.200; H -1.912 -2.239 0.429; H -2.235 -1.998 2.140; H -0.620 -2.432 1.600; H -0.767 0.042 2.159; H -2.050 0.234 1.004; C 1.603 -0.931 -1.991; C 1.140 0.304 -1.207; H 2.064 -1.675 -1.337; H 0.770 -1.426 -2.495; H 2.340 -0.683 -2.761; H 2.012 0.799 -0.759; H 0.731 1.047 -1.905"}}], "notes_on_the_results": {"remarks": ["The dimer is bridged by 2 Et."]}, "run_times": ["search over shapes, conformers and spins, with the learned potential OrbMol-v2, 2 runs (15 to 30 atoms): 70 to 651 s each on 4 vCPUs (AMD EPYC).", "PBE0-D3(BJ) relaxations and vibrations, in our DFT code (30 atoms): 244 s on 16 vCPUs (AMD EPYC).", "single points in four functionals, with PBE0's charges and bond orders, in our DFT code (30 atoms): 110 s on 16 vCPUs (AMD EPYC).", "PBE0-D3(BJ) relaxations and vibrations, in our DFT code (15 atoms): 59 s on 4 vCPUs (AMD EPYC).", "single points in four functionals, with PBE0's charges and bond orders, in our DFT code (15 atoms): 50 s on 4 vCPUs (AMD EPYC).", "CCSD(T) in a triple-zeta basis, and MP2 in a quadruple-zeta one, in our DFT code (30 atoms): 30 s on one H200.", "CCSD(T) in a triple-zeta basis, and MP2 in a quadruple-zeta one, in our DFT code (15 atoms): 51 s on 16 vCPUs (AMD EPYC)."]}